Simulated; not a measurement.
{"formula": "Rb2TiMoN4", "space_group": "I-4", "property": "band gap", "method": {"name": "HSE06, without phonons or spin–orbit coupling, but for the values that name the coupling", "program": "dft", "known_error": "In our tests on 150 semiconductors to which it gave 1 to 4 eV, HSE06 missed the measured gap by 0.3 eV on average, and was up to about 1 eV too narrow in ionic ones."}, "notes": ["HSE06's band edges were sought on its k-mesh, at points where the ground state's bands lie at or near their edges, and where its own levels pointed to a narrower gap. So a place that symmetry doesn't fix is usually taken from those bands, and is only rough.", "Coordinates of k are in the reciprocal axes of the conventional cell."], "structure": {"cell": {"a": 5.913, "c": 8.458}, "sites": [["Rb", "2a", 0, 0, 0], ["Rb", "2c", 0, 0.5, 0.25], ["Ti", "2b", 0, 0, 0.5], ["Mo", "2d", 0, 0.5, 0.75], ["N", "8g", 0.0787, 0.2545, 0.6261]], "relaxed_in": "r²SCAN", "starting_structure": "a calculated one from the Open Quantum Materials Database"}, "values": {"band_gap_eV": 2.34, "gap_type": "indirect", "valence_top_at": "Γ", "conduction_bottom_at": "near k = (0, 0, 0.31)", "least_direct_gap_eV": 2.47, "least_direct_gap_at": "near k = (0, 0, 0.18)", "band_gap_with_spin_orbit_eV": 2.34}, "ground_state": {"method": "r²SCAN", "program": "dft", "energy_above_hull_meV_per_atom": 0, "band_gap_eV": 1.73, "magnetic_order": "none"}, "notes_on_the_results": {"notes": ["At their nearest, the two edges' k-points lie 0.23 Å⁻¹ apart.", "Spin–orbit coupling doesn't change the gap in r²SCAN on this structure, and so is taken not to change HSE06's."]}, "run_times": {"this_property": ["HSE06 single point with band energies (8 atoms, 4×4×4 k-mesh, bands at 2 k-points): 12 s on 16 vCPUs (Intel Xeon).", "r²SCAN+SOC single point with band energies (8 atoms, 4×4×4 k-mesh, with a search for the band edges over many further k-points): 13 s on 16 vCPUs (Intel Xeon).", "Together these used 6.7 vCPU-minutes.", "Of these, the runs added for a study of the band edges with spin–orbit coupling (methods run: r²SCAN+SOC) used 3.5 vCPU-minutes.", "A calculation may also rest on runs that weren't added for it."]}}